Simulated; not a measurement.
{"formula": "Ca3Mn2Si3O12", "space_group": "I4_1/a", "property": "surface energy and band edges", "of": {"face": "(0 0 1)", "terminations": ["half a plane of CaSi, with O at 0.25 Å beneath it as cut", "half a plane of CaSi, with O at 0.25 Å beneath it as cut"]}, "method": {"name": "r²SCAN+U (U = 1.7 eV on Mn) on a slab", "program": "dft", "known_error": "Magnets with a gap are untested, and on ten faces of other crystals ionisation energies were on average 0.8 eV too low in r²SCAN and 0.4 eV off in HSE06, and up to 1.7 and 1.1 too low. No slab in those tests had a U."}, "notes": ["The slab was started in the crystal's magnetic order, and no other was tried at the face.", "The band edges are the crystal's own, and leave out the face's states in the gap, which either side may hold.", "The moments are sizes, for each element's outermost atoms, however deep those lie. Each is within a sphere whose radius is about 0.4 of its atom's shortest bond, so a change in that bond at the face changes the value by that alone.", "The cut leaves half of one plane on each side, and a face that ends in a whole plane can have very different values.", "The slab's two sides end in the same planes, but their atoms may lie differently, so its energy and stress are their means, and any pair of numbers has one for each.", "The slab is bare and stoichiometric. A learned potential (PET-OMat) chose its cut and starting positions, from which r²SCAN+U relaxed it, with its middle held. A reconstruction may have been missed.", "The remaining notes are on the crystal's structure and ground state.", "In our tests on oxides, the gap in r²SCAN with a U missed measured ones by 0.5 eV on average, and was about as often too wide as too narrow.", "r²SCAN+U can choose the wrong magnetic order, or give one to a crystal that really has none.", "With a U, an order of the d orbitals can distort a crystal far more than it really does."], "caution": "Some of these results are doubtful; see the notes after them.", "structure": {"origin_choice": 2, "cell": {"a": 12.058, "c": 12.099}, "sites": [["Ca", "8e", 0, 0.25, 0.3726], ["Ca", "16f", 0.1251, 0.0025, 0.7502], ["Mn", "8c", 0, 0, 0], ["Mn", "8d", 0, 0, 0.5], ["Si", "4a", 0, 0.25, 0.125], ["Si", "4b", 0, 0.25, 0.625], ["Si", "16f", 0.1251, 0.4959, 0.7588], ["O", "16f", 0.0377, 0.4478, 0.8534], ["O", "16f", 0.0411, 0.0469, 0.3337], ["O", "16f", 0.0447, 0.1528, 0.0407], ["O", "16f", 0.0501, 0.3434, 0.5386], ["O", "16f", 0.1472, 0.0424, 0.5418], ["O", "16f", 0.1658, 0.4638, 0.0583]], "relaxed_in": "r²SCAN+U (U = 1.7 eV on Mn)", "starting_structure": "a calculated one from the Materials Project", "slab": {"atoms": 240, "thickness_A": 18.1, "surface_cell": {"a": 12.06, "b": 12.06, "gamma": 90.0}}}, "values": {"mean_surface_energy_J_per_m2": 1.43, "ionisation_energy_eV": [6.01, 5.81], "electron_affinity_eV": [4.59, 4.39], "filled_surface_states_above_valence_top_eV": 0.33, "empty_surface_states_below_conduction_bottom_eV": 0.55, "mean_tensile_surface_stress_averaged_over_directions_N_per_m": 1.6, "outer_atoms_move_out_from_slab_middle_A": [{"Si": -0.02, "Ca": -0.1}, {"Ca": -0.1, "Si": -0.26}], "moment_within_spheres_of_topmost_atoms_μB": [{"Mn": {"least": 2.39, "greatest": 3.34}}, {"Mn": 3.17}], "their_moment_within_spheres_in_the_crystal_μB": [{"Mn": 3.37}, {"Mn": 3.37}]}, "ground_state": {"method": "r²SCAN+U", "program": "dft", "energy_above_hull_meV_per_atom": 5, "magnetic_order": "antiferromagnetic"}, "notes_on_the_results": {"notes": ["Relaxing forms new Si–O bonds of 1.68 Å in place of severed ones.", "It moves O atoms by up to 2.2 Å, so the values are of a face that has rearranged, and may no longer end as it was cut.", "A calculation of the band edges in HSE06 failed.", "The cut breaks 11.0 Ca–O (2.38 to 2.58 Å), 5.5 Mn–O (1.94 to 2.15 Å) and 2.8 Si–O (1.64 to 1.65 Å) bonds per nm², for the two new faces together.", "In the slab's middle, the orbitals that have a U started from the crystal's own filling. Near its faces they went on from a thinner slab's, which had started from that too. The free atoms were slightly shaken. Some or all of the outer Mn ions ended in another filling than the crystal's. The outer ions' other fillings weren't searched, and one may lie lower.", "Another cut of this face, which the learned potential puts about as low or lower, wasn't calculated to the end or failed a check.", "The remaining notes are on the crystal's structure and ground state.", "The crystal's relaxation began in space group Ia-3d with 80 atoms in the primitive cell, and didn't keep that symmetry."]}, "run_times": {"this_property": ["The learned potential PET-OMat, first guess at the structure, which DFT may not use (80 atoms): 20 s on 4 vCPUs (AMD EPYC).", "The learned potential PET-OMat, screening and relaxations of candidate slabs, 8 runs: from 11 s (at most 96 atoms) to 14 min (at most 200 atoms, 4 faces) on 16 vCPUs, summing to 38 min.", "r²SCAN+U single point, 24 runs (spin-polarised): from 23 s (80 atoms, 12 k-points) to 44 min (240 atoms, 9 k-points, cell with vacuum) on 16 vCPUs, summing to 3.5 h.", "r²SCAN+U single point, 5 runs (240 atoms, spin-polarised, cell with vacuum): from 39 min to 77 min (both of those: 36 k-points) on 32 vCPUs, summing to 5.0 h.", "r²SCAN+U relaxation in a fixed cell, 11 runs (spin-polarised): from 63 s (80 atoms, 12 k-points, 6 steps) to 13 min (160 atoms, 4 k-points, cell with vacuum, 12 steps) on 16 vCPUs, summing to 58 min.", "r²SCAN+U relaxation in a fixed cell, 3 runs (240 atoms, 9 k-points, spin-polarised, cell with vacuum): from 17 min (12 steps) to 29 min (10 steps) on 32 vCPUs, summing to 69 min.", "r²SCAN+U single point with band energies, 5 runs (spin-polarised): from 17 s (80 atoms, 2×2×2 k-mesh, bands at 1 k-point) to 44 min (240 atoms, 9 k-points, bands at 14 k-points, cell with vacuum) on 16 vCPUs, summing to 2.4 h.", "HSE06 single point with band energies (80 atoms, 4 k-points, bands at 2 k-points, spin-polarised): 1.7 min on 32 vCPUs (Intel Xeon).", "HSE06 single point (160 atoms, 4 k-points, spin-polarised, cell with vacuum): 8.1 h on 32 vCPUs (Intel Xeon).", "HSE06 single point, out of memory (160 atoms, 4 k-points, spin-polarised, cell with vacuum): 56 s on 16 vCPUs (AMD EPYC).", "Together these used 577 vCPU-hours.", "These runs were for 5 cuts of its faces together."]}}